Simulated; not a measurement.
{"formula": "GdAgSi", "space_group": "P-62m", "property": "a calculation that gave no result", "of": {"calculation": "a search for hops in a learned potential", "settings": {"ion": "Ag", "by": "vacancy"}}, "method": {"name": "a search for hops in a learned potential, for the crystal as relaxed in r²SCAN", "program": "UPET 0.3.1, and the DFT code"}, "notes": ["The remaining notes are on the crystal's structure and ground state.", "r²SCAN can choose the wrong magnetic order in a metal."], "caution": "The crystal's structure or ground state is in some doubt; see the notes after the results.", "structure": {"cell": {"a": 7.087, "c": 4.226}, "sites": [["Gd", "3f", 0.4173, 0, 0], ["Ag", "3g", 0.7512, 0, 0.5], ["Si", "1a", 0, 0, 0], ["Si", "2d", "1/3", "2/3", 0.5]], "relaxed_in": "r²SCAN", "starting_structure": "a calculated one from the Materials Project"}, "ground_state": {"method": "r²SCAN", "program": "dft", "energy_above_hull_meV_per_atom": 0, "magnetic_order": "antiferromagnetic", "kind_of_order_is_decided_in_this_method": false}, "notes_on_the_results": {"notes": ["No barrier is given for Ag by vacancies, since the lowest path that was found between Ag's own sites needs a hop of 4.23 Å, while Si's lie 2.71 Å from them, so that a cycle of jumps through those, which isn't tried, may be lower. So DFT had no sound path to calculate. The search ran in the learned potential PET-OMat, in a supercell of 108 atoms that repeats every 12.7 Å, with the crystal's lattice held. The vacancy and its saddles were then relaxed again in a cell of 324 atoms (19.0 Å), whose energies are given. Energies are counted from the vacancy's lowest form. The hops are one of 3.05 Å along ⟨1 −1 0⟩, with its saddle at 0.84 eV; one of 4.23 Å along c, at 3.15 eV; one of 5.21 Å, at 3.60 eV; one of 4.70 Å along ⟨2 −1 0⟩, at 3.99 eV. As the potential relaxes them, without DFT, the hops that it followed to a saddle cross the crystal along c at 3.15 eV, which fails a check and may be far off. That figure doesn't count as a value. Every barrier, place, length and energy here, but the perfect crystal's, comes from structures that the learned potential relaxed and DFT didn't. Within one search, any second potential only recalculates the energies, with no atom moved, and its figures aren't given here.", "The remaining notes are on the crystal's structure and ground state.", "Learned potentials relaxed some other structures of this formula and put them higher, and DFT didn't calculate them, so one may still be lower.", "The magnetic order is undecided, since the lowest states are too close to rank with confidence."]}, "run_times": {"this_calculation": ["The learned potential PET-OMat, relaxations and nudged elastic bands for a vacancy's hops, then single points of the smaller cell in MACE-MPA-0 (107 atoms, at least 4 paths, minima and saddles relaxed again with 323 atoms): 37 min on 16 vCPUs (Intel Xeon)."]}}